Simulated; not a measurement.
{"formula": "Ni6Cu5Ge", "space_group": "Immm", "property": "relaxed structure and formation energy", "method": {"name": "r²SCAN", "program": "dft", "known_error": "On alloys and other crystals with few anions or none in our tests, it missed measured formation enthalpies by 0.05 eV per atom and volumes by 1.5% on average. Its competing phases and elements may have used any of our builds. Put on one zero, their energies agreed within 0.13 meV per atom in nine of ten, but about one magnetic run in fifty ended in another state."}, "notes": ["A learned potential took the relaxation's first steps, and DFT finished it. No distortion of lower symmetry was looked for, except any that an order of spins or orbitals brings, so the crystal may be unstable against one.", "The hull is built from a list of measured and predicted phases of these elements, in the same method. Most of those were relaxed by a learned potential and then loosely by DFT, which in a few left the potential's cell as it was.", "In our tests the cohesive energies of 22 transition metals missed by 0.4 eV per atom on average, and a compound carries its elements' errors in proportion.", "The states at the Fermi level are averaged over about 0.1 eV.", "A label such as Ni1 counts that element's sites, in the structure's order.", "The formation energy is relative to ferromagnetic fcc Ni, fcc Cu and diamond Ge.", "Our list of phases has no other structure of this formula, so none was compared."], "structure": {"cell": {"a": 3.674, "b": 6.599, "c": 10.924}, "sites": [["Ni", "4g", 0, 0.2623, 0], ["Ni", "8l", 0, 0.2438, 0.3348], ["Cu", "2b", 0, 0.5, 0.5], ["Cu", "4i", 0, 0, 0.1618], ["Cu", "4j", 0.5, 0, 0.3228], ["Ge", "2c", 0.5, 0.5, 0]], "relaxed_in": "r²SCAN", "before_relaxation": {"source": "a calculated one from the Alexandria database", "space_group": "Immm", "cell": {"a": 3.678, "b": 6.838, "c": 10.943}, "sites": [["Ni", "4g", 0, 0.2618, 0], ["Ni", "8l", 0, 0.244, 0.3347], ["Cu", "2b", 0, 0.5, 0.5], ["Cu", "4i", 0, 0, 0.1617], ["Cu", "4j", 0.5, 0, 0.323], ["Ge", "2c", 0.5, 0.5, 0]]}}, "values": {"formation_energy_eV_per_atom": -0.027, "energy_above_hull_meV_per_atom": 55, "cohesive_energy_eV_per_atom": 4.3, "band_gap_eV": 0.0, "states_at_fermi_level_per_eV_per_atom": 0.57, "unenhanced_sommerfeld_coefficient_mJ_per_K2_per_mol_of_atoms": 1.35, "density_g_per_cm3": 9.31, "volume_Å3_per_atom": 11.04, "magnetic_order": "none", "dimensions_of_bonding": 3, "is_polar": false, "nearest_neighbours_Å": {"Ni–Cu": 2.41, "Ni–Ge": 2.42}, "neighbours": {"Ni1": "2 Ge at 2.42 Å, 6 Cu (2 at 2.47, 2 at 2.49 and 2 at 2.52 Å) and 4 Ni at 2.58 Å [cuboctahedron]", "Ni2": "7 Cu at 2.41 to 2.50 Å, 1 Ge at 2.42 Å and 4 Ni (2 at 2.58 and 2 at 2.61 Å) [cuboctahedron]", "Cu1": "8 Ni (4 at 2.47 and 4 at 2.52 Å) and 4 Cu at 2.55 Å [cuboctahedron]", "Cu2": "8 Ni (2 at 2.47, 2 at 2.48 and 4 at 2.50 Å) and 4 Cu (2 at 2.54 and 2 at 2.55 Å) [cuboctahedron]", "Cu3": "8 Ni (2 at 2.41, 4 at 2.45 and 2 at 2.49 Å), 2 Cu at 2.54 Å and 2 Ge at 2.67 Å [cuboctahedron]", "Ge": "8 Ni at 2.42 Å and 4 Cu at 2.67 Å [cuboctahedron]"}, "shortest_distances_of_other_pairs_Å": {"Ge–Ge": 3.67}, "lowest_mixture_of_other_formulas": [{"formula": "Cu", "share_of_atoms": 0.417}, {"formula": "Ni3Ge", "space_group": "Pm-3m", "share_of_atoms": 0.333, "formation_energy_eV_per_atom": -0.244, "structure_is_from": "the Materials Project"}, {"formula": "Ni", "share_of_atoms": 0.25}], "energy_above_that_mixture_meV_per_atom": 55}, "notes_on_the_results": {"notes": ["The relaxed crystal is itself among the listed phases, one from Alexandria.", "No lower state came from starting with parallel or opposed spins. The first, coarse run had moments, which died in the relaxation."]}, "run_times": {"relaxation_and_ground_state": ["The learned potential PET-OMat, first guess at the structure, which DFT may not use (12 atoms): 10 s on 4 vCPUs (AMD EPYC).", "r²SCAN single point, 9 runs (12 atoms): from 14 s (288 k-points, light settings) to 45 s (288 k-points, spin-polarised, light settings) on 4 vCPUs (AMD EPYC), summing to 4.3 min.", "r²SCAN single point, 2 runs (spin-polarised, light settings): 25 s (12 atoms, 288 k-points) and 82 s (24 atoms, 144 k-points) on 16 vCPUs (AMD EPYC).", "r²SCAN relaxation, 3 runs (12 atoms): from 16 s (675 k-points, 7 steps) to 31 s (300 k-points, spin-polarised, 7 steps) on 16 vCPUs (AMD EPYC), summing to 75 s.", "r²SCAN single point with band energies (12 atoms, 324 k-points, bands at 281 k-points): 13 s on 16 vCPUs (AMD EPYC).", "Together these used 70 vCPU-minutes."]}}